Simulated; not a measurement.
{"material": "amorphous SiO₂/largely crystalline HfO₂ with an oxide layer of 50% La and 50% Lu, at 3.6×10¹⁴ cations/cm²", "family": "thinner and thicker dipole layers between amorphous silica and largely crystalline hafnia", "design": {"dopant": "Lu", "codopant": "La", "share": 50, "cations": 4}, "added_cations_1e14_per_cm2": {"La": 1.81, "Lu": 1.81}, "method": "Learned potentials made this structure. NEP89 quenched the two films, and PET-MAD relaxed them, and then, with every mass set to 25 u, melted the middle of the stack at 5000 K, held it at 3200 K for 4.5 ps, cooled it to 1400 K in 9 ps and then to 100 K, and relaxed it. r²SCAN at 500 eV (PAW, Γ point, dipole correction) then relaxed it for up to 12 steps, towards 0.12 eV/Å. Atoms tagged 0 stayed where the potentials put them, and those tagged 2 moved as one body. The undoped stacks' and crystalline oxides' values were calculated beforehand in the DFT code, with the same PAW files. A threshold shift is the vacuum step of a blank, which is the same stack with a layer of HfO₂, less this stack's. The blank's layer has as many cations as this one. What HSE06 adds to the blank is taken from a blank with eight. No cell was tested for whether bonds still join the silica to the hafnia.", "check_against_measurements": "At this dose the method failed its check. With La, Al and Y, mean shifts from the blank were 0.165 V off, where predicting no shift gives 0.166, though the three came out in the measured order. From the stack with no layer, which wasn't the check's zero, they were 0.05 V off. The measured values were interpolated or scaled from other doses, and the other elements and quantities are unchecked at this one. Measured with La alone, in other stacks: −55 mV for each 10¹⁴/cm² (Suarez-Segovia et al., IEEE Electron Device Letters), and −0.35 V from a cap of unknown dose (Sato et al., VLSI Symposium 2008). No measured shift was compared for Lu.", "limits": "There is no silicon channel, gate metal or fixed charge, and the layer was put at the interface by hand. The potentials have no explicit long-range electrostatics. PET-MAD's energies favour large dipoles more than r²SCAN's do, so it probably exaggerates differences between layers. The slab's free faces can set its gap. The melt's height is fixed by an assumed volume for each oxide, which the added thickness mostly repeats.", "note": "This is one small glass. Its step scatters from glass to glass by 0.6 to 1.2 V, depending on the layer, so only the mean of many is a prediction. A state's shares are as the DFT code divides it among the atoms, and another division would give other shares.", "zero_of_the_shifts": "The blank only adds HfO₂ to HfO₂, which should shift nothing, yet its vacuum step lies 0.21 ± 0.05 V from that of the stack with no layer, for an unknown cause. So the zero of these shifts is unsure by about that much, and those from the blank were mostly more negative than the measured ones.", "threshold_shift_of_all_cells_V": {"mean": -0.319, "standard_error": 0.07, "cells": 128, "mean_from_the_stack_with_no_layer": -0.106}, "r2SCAN": {"vacuum_step_hafnia_less_silica_eV": -1.394, "slab_gap_eV": 4.19, "highest_filled_state_shares": {"Si": 0.01, "O": 0.93, "Hf": 0.03, "La": 0.02, "Lu": 0.01}, "lowest_empty_state_shares": {"Si": 0.0, "O": 0.39, "Hf": 0.6, "La": 0.0, "Lu": 0.0}, "threshold_shift_V": 0.059, "largest_force_left_eV_per_angstrom": 0.112, "dopants": {"La": {"effective_coordination_number": 4.66, "oxygen_bond_angstrom": 2.383, "share_of_its_oxygens_on_Si": 0.67, "share_of_its_oxygens_on_Hf": 0.58}, "Lu": {"effective_coordination_number": 5.45, "oxygen_bond_angstrom": 2.213, "share_of_its_oxygens_on_Si": 0.45, "share_of_its_oxygens_on_Hf": 0.73}}, "Si_O_Si_bridges": 41, "oxygens_on_one_Si": 14, "O_O_bonds": 0}, "structure_from_the_learned_potentials": {"cell_angstrom": [10.5, 10.5, 28.0], "elements": "Si O O Si Si O O O O Si O O O Si O Si O Si O O O O Si O Si Si Si Si O O Si O O O Si Si Si Si O O O O Si O O O Si O O O O O O O O Si O O O O O O O O O Si O Si O Si O Si O O O Hf O O Hf O Hf Hf Hf O O Hf Hf O Hf O O O Hf O Hf O O O O O Hf Hf O O Hf O Hf O O O O O O Hf Hf O O Hf O O O O O Hf O Hf O O O Hf O Hf O O O Hf Hf O O Hf O O O O La Lu Lu O La O O O O O", "tags": "0111101011101010110111000111001100110100100001010011111111011110001000012122112121212112222112111121222122111121111221221211222222122112121121211111111111", "positions_angstrom": [[6.169, 8.598, 8.513], [0.986, 0.175, 11.347], [9.493, 3.012, 9.905], [10.039, 10.088, 10.896], [7.513, 7.069, 12.25], [3.147, 6.063, 6.754], [1.124, 2.732, 12.183], [7.966, 6.501, 6.011], [5.58, 8.33, 9.972], [8.119, 9.919, 13.452], [7.396, 4.263, 11.063], [3.481, 0.656, 8.174], [8.196, 7.259, 10.818], [1.668, 5.991, 7.444], [7.093, 0.603, 13.453], [1.436, 3.488, 6.145], [2.957, 7.008, 14.179], [1.728, 1.224, 12.342], [7.749, 8.847, 8.704], [2.276, 6.324, 18.308], [5.118, 1.159, 10.178], [1.307, 5.144, 13.277], [9.06, 3.06, 6.491], [9.16, 4.525, 7.135], [2.323, 1.757, 8.361], [8.91, 3.825, 11.204], [1.02, 4.325, 11.915], [2.312, 6.331, 10.459], [2.502, 4.258, 5.132], [5.231, 5.897, 5.354], [8.838, 7.882, 9.443], [7.865, 5.859, 13.226], [0.892, 1.212, 8.883], [1.892, 6.64, 8.924], [4.818, 7.704, 11.226], [8.47, 3.531, 14.196], [6.396, 6.218, 6.498], [1.533, 6.758, 13.296], [6.425, 4.864, 7.435], [9.197, 1.808, 7.524], [8.974, 9.809, 14.891], [5.918, 7.503, 7.354], [6.14, 3.351, 6.858], [2.119, 2.193, 6.809], [5.834, 2.175, 7.928], [2.991, 2.632, 9.588], [3.899, 4.96, 5.781], [3.88, 6.596, 10.553], [10.445, 3.09, 5.55], [4.702, 3.563, 6.109], [0.358, 7.549, 14.013], [3.292, 1.321, 11.96], [10.11, 4.916, 11.35], [4.37, 4.857, 13.702], [5.924, 6.685, 11.968], [4.04, 2.199, 10.798], [2.085, 4.771, 10.79], [9.201, 0.545, 9.903], [7.493, 2.953, 5.976], [2.384, 4.978, 15.644], [7.559, 8.366, 13.26], [10.117, 8.698, 10.041], [0.333, 3.104, 17.103], [9.209, 6.753, 8.342], [0.376, 6.528, 6.524], [5.028, 0.92, 8.592], [9.251, 9.997, 12.297], [9.854, 1.72, 9.006], [5.696, 10.062, 8.092], [9.309, 6.097, 6.894], [1.32, 4.409, 7.505], [3.668, 5.627, 14.913], [7.296, 10.028, 21.05], [9.06, 0.744, 19.084], [2.043, 2.292, 22.816], [5.547, 3.664, 21.341], [1.645, 0.673, 13.869], [1.982, 8.65, 19.23], [3.798, 6.248, 22.444], [2.246, 0.968, 18.643], [2.046, 3.662, 21.343], [5.959, 4.547, 12.527], [9.046, 8.914, 21.343], [5.569, 0.831, 19.067], [5.549, 5.102, 22.867], [7.268, 1.964, 18.788], [0.447, 7.422, 18.663], [7.295, 7.502, 20.859], [0.298, 6.249, 22.444], [0.294, 7.501, 20.859], [9.046, 7.544, 22.816], [5.551, 8.717, 19.19], [5.523, 10.014, 17.367], [5.548, 10.352, 22.866], [1.834, 4.534, 17.479], [3.796, 3.796, 17.508], [9.06, 4.702, 15.2], [0.061, 0.464, 17.061], [2.043, 7.542, 22.818], [1.677, 7.195, 11.708], [2.046, 8.913, 21.345], [7.298, 6.249, 22.443], [3.791, 7.501, 20.86], [7.27, 8.586, 17.204], [0.297, 1.0, 22.441], [0.296, 10.027, 21.053], [0.469, 1.777, 18.728], [5.326, 6.254, 18.748], [8.793, 2.223, 15.129], [7.649, 5.786, 17.588], [0.293, 2.251, 20.857], [4.84, 5.899, 16.014], [9.054, 3.15, 12.73], [9.028, 4.226, 17.256], [7.105, 7.353, 18.767], [9.046, 10.352, 22.867], [3.79, 2.251, 20.857], [5.612, 4.716, 17.499], [0.298, 4.778, 21.054], [2.047, 10.351, 22.867], [10.416, 5.609, 17.815], [5.544, 2.294, 22.812], [5.596, 10.024, 15.307], [3.722, 7.677, 18.686], [2.049, 5.101, 22.868], [3.797, 1.0, 22.442], [9.044, 2.294, 22.812], [3.797, 4.777, 21.053], [5.544, 7.543, 22.815], [9.047, 3.665, 21.341], [4.683, 1.344, 16.817], [7.297, 1.0, 22.44], [3.796, 10.027, 21.053], [10.24, 8.257, 17.009], [8.939, 3.369, 19.107], [5.546, 8.915, 21.342], [3.907, 2.057, 18.64], [7.292, 2.253, 20.856], [5.68, 3.439, 19.212], [8.969, 9.836, 17.608], [9.048, 5.102, 22.867], [7.104, 3.271, 17.065], [7.298, 4.78, 21.051], [1.907, 3.428, 19.225], [3.747, 9.436, 14.352], [10.407, 0.892, 15.09], [6.546, 1.543, 15.293], [4.783, 3.443, 11.44], [9.002, 7.186, 15.175], [6.817, 3.496, 14.079], [4.299, 8.735, 12.303], [9.022, 8.4, 19.206], [3.937, 8.774, 17.05], [7.398, 0.639, 17.128]]}, "structure_after_r2SCAN": {"cell_angstrom": [10.5, 10.5, 28.0], "elements": "Si O O Si Si O O O O Si O O O Si O Si O Si O O O O Si O Si Si Si Si O O Si O O O Si Si Si Si O O O O Si O O O Si O O O O O O O O Si O O O O O O O O O Si O Si O Si O Si O O O Hf O O Hf O Hf Hf Hf O O Hf Hf O Hf O O O Hf O Hf O O O O O Hf Hf O O Hf O Hf O O O O O O Hf Hf O O Hf O O O O O Hf O Hf O O O Hf O Hf O O O Hf Hf O O Hf O O O O La Lu Lu O La O O O O O", "tags": "0111101011101010110111000111001100110100100001010011111111011110001000012122112121212112222112111121222122111121111221221211222222122112121121211111111111", "positions_angstrom": [[6.169, 8.598, 8.513], [1.051, 0.096, 11.29], [9.435, 3.039, 9.815], [10.075, 10.056, 10.889], [7.471, 7.011, 12.168], [3.147, 6.063, 6.754], [0.963, 2.65, 12.104], [7.966, 6.501, 6.011], [5.488, 8.31, 9.93], [8.185, 9.797, 13.438], [7.275, 4.258, 10.923], [3.481, 0.656, 8.174], [8.176, 7.214, 10.762], [1.668, 5.991, 7.444], [7.115, 0.442, 13.359], [1.436, 3.488, 6.145], [2.708, 6.868, 14.214], [1.678, 1.199, 12.3], [7.749, 8.847, 8.704], [2.109, 5.893, 18.049], [5.086, 1.156, 10.182], [1.175, 5.036, 13.206], [9.06, 3.06, 6.491], [9.16, 4.525, 7.135], [2.323, 1.757, 8.361], [8.766, 3.775, 11.105], [0.875, 4.247, 11.837], [2.254, 6.263, 10.45], [2.502, 4.258, 5.132], [5.231, 5.897, 5.354], [8.835, 7.877, 9.428], [7.733, 5.745, 13.111], [0.892, 1.212, 8.883], [1.892, 6.64, 8.924], [4.724, 7.679, 11.186], [8.267, 3.315, 14.023], [6.396, 6.218, 6.498], [1.347, 6.649, 13.234], [6.425, 4.864, 7.435], [9.197, 1.808, 7.524], [8.948, 9.711, 14.91], [5.918, 7.503, 7.354], [6.14, 3.351, 6.858], [2.119, 2.193, 6.809], [5.834, 2.175, 7.928], [2.971, 2.65, 9.56], [3.899, 4.96, 5.781], [3.827, 6.492, 10.584], [10.445, 3.09, 5.55], [4.702, 3.563, 6.109], [0.141, 7.432, 13.882], [3.242, 1.383, 11.964], [9.948, 4.861, 11.364], [4.279, 4.918, 13.564], [5.875, 6.721, 11.915], [3.996, 2.202, 10.769], [1.931, 4.708, 10.714], [9.228, 0.56, 9.949], [7.493, 2.953, 5.976], [2.248, 4.613, 15.425], [7.626, 8.257, 13.205], [10.117, 8.684, 10.013], [0.185, 2.631, 16.754], [9.209, 6.753, 8.342], [0.376, 6.528, 6.524], [5.028, 0.92, 8.592], [9.348, 9.943, 12.322], [9.854, 1.72, 9.006], [5.696, 10.062, 8.092], [9.309, 6.097, 6.894], [1.32, 4.409, 7.505], [3.471, 5.467, 14.818], [7.113, 9.575, 20.805], [8.87, 0.328, 18.831], [1.86, 1.84, 22.571], [5.364, 3.211, 21.096], [1.569, 0.647, 13.828], [1.828, 8.187, 18.995], [3.615, 5.794, 22.198], [2.081, 0.55, 18.5], [1.863, 3.21, 21.098], [5.868, 4.562, 12.427], [8.862, 8.461, 21.098], [5.403, 0.403, 18.799], [5.366, 4.649, 22.622], [7.098, 1.543, 18.553], [0.283, 6.972, 18.436], [7.112, 7.049, 20.614], [0.115, 5.796, 22.198], [0.11, 7.048, 20.614], [8.863, 7.091, 22.571], [5.396, 8.297, 18.919], [5.392, 9.597, 17.111], [5.365, 9.899, 22.621], [1.657, 4.119, 17.224], [3.616, 3.368, 17.284], [8.917, 4.482, 14.986], [0.016, 0.038, 16.93], [1.86, 7.089, 22.573], [1.58, 7.118, 11.676], [1.862, 8.46, 21.1], [7.115, 5.796, 22.198], [3.608, 7.048, 20.615], [7.142, 8.178, 16.919], [0.113, 0.547, 22.196], [0.113, 9.574, 20.808], [0.305, 1.366, 18.524], [5.187, 5.83, 18.628], [8.576, 2.073, 15.052], [7.479, 5.372, 17.378], [0.109, 1.798, 20.612], [4.561, 5.669, 16.016], [8.852, 2.961, 12.565], [8.825, 3.803, 16.978], [6.962, 6.963, 18.519], [8.863, 9.899, 22.622], [3.607, 1.798, 20.612], [5.402, 4.336, 17.347], [0.115, 4.325, 20.809], [1.864, 9.898, 22.622], [10.239, 5.157, 17.569], [5.36, 1.841, 22.567], [5.455, 9.695, 15.064], [3.563, 7.239, 18.414], [1.866, 4.648, 22.623], [3.614, 0.547, 22.196], [8.86, 1.841, 22.567], [3.614, 4.324, 20.808], [5.361, 7.09, 22.57], [8.864, 3.212, 21.096], [4.436, 0.905, 16.567], [7.114, 0.547, 22.194], [3.612, 9.574, 20.808], [10.126, 7.861, 16.82], [8.793, 2.934, 18.831], [5.363, 8.462, 21.097], [3.734, 1.619, 18.397], [7.109, 1.8, 20.611], [5.483, 3.001, 18.993], [8.844, 9.471, 17.308], [8.864, 4.649, 22.622], [6.866, 2.89, 16.858], [7.114, 4.326, 20.806], [1.685, 3.018, 18.969], [3.453, 9.274, 14.327], [10.381, 0.95, 15.115], [6.332, 1.277, 15.119], [4.7, 3.48, 11.35], [8.821, 6.887, 15.059], [6.625, 3.342, 13.922], [4.11, 8.672, 12.245], [8.84, 7.988, 18.955], [3.758, 8.424, 16.825], [7.229, 0.277, 16.881]]}, "run_times": ["melt and quench of 2 cells with the learned potential PET-MAD, 64 runs (154 atoms): 2,233 to 4,545 s each on 4 vCPUs (AMD EPYC, Intel Xeon).", "r²SCAN relaxation, 128 runs (154 atoms): 103 to 852 s each on 16 vCPUs (AMD EPYC, Intel Xeon).", "HSE06 single point, 4 runs (154 atoms): 422 to 694 s each on 16 vCPUs (AMD EPYC)."]}